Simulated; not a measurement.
{"formula": "Bi1.25Sb0.75S3", "space_group": "Pnma", "property": "random alloy", "of": {"alloy": "(Bi1-xSbx)2S3", "x": 0.375}, "method": {"name": "r²SCAN+rVV10 on a special quasirandom cell of 120 atoms, at 0 K and without the entropy of mixing; the gap is HSE06's without spin–orbit coupling, self-consistent on one k-point, plus what a dense mesh adds in the end members, and with degenerate band edges averaged", "program": "The DFT code, and icet 4.0 for the arrangement", "known_error": "In our tests on 56 compounds of Tl, Pb or Bi, HSE06 without spin–orbit coupling missed the measured gap by 0.5 eV on average, and was usually too wide; in 15 alloys, mostly of tetrahedral semiconductors, its bowing was 0.2 eV off on average."}, "notes": ["A point with no name holds a band edge of an end member, and in the alloy may lie on a valley's slope.", "The distances are means over each shared site's 3 or 5 nearest atoms.", "Sb is spread evenly over 2 kinds of site, though real atoms may prefer one.", "Coordinates of k are in the reciprocal axes of the conventional cell."], "values": {"band_gap_eV": 1.95, "band_gap_with_spin_orbit_eV": 1.57, "gap_type": "indirect", "valence_top_at": "near k = (0.33, 0, 0)", "conduction_bottom_at": "Γ", "least_direct_gap_eV": 2.03, "gaps_to_the_conduction_edge_at_other_points_eV": {"zone-boundary point k = (0, 0, 0.5)": 2.03, "near k = (0, 0.26, 0)": 2.09}, "bowing_at_this_x_eV": 0.32, "bowing_with_spin_orbit_eV": 0.54, "end_members_gaps_in_this_structure_eV": {"Bi2S3": 1.98, "Sb2S3": 1.82}, "mixing_energy_meV_per_atom": 0.7, "interaction_parameter_eV_per_shared_site": 0.007, "formation_energy_eV_per_atom": -0.403, "density_g_per_cm3": 5.96, "volume_Å3_per_atom": 24.99, "volume_above_vegards_law_percent": 0.2, "mean_nearest_neighbour_distances_Å": {"Bi–S": 2.75, "Sb–S": 2.66}}, "structure": {"cell": {"a": 11.416, "b": 3.938, "c": 11.12}, "sites": [[{"Bi": 0.625, "Sb": 0.375}, "4c", 0.0199, 0.25, 0.1737], [{"Bi": 0.625, "Sb": 0.375}, "4c", 0.3444, 0.25, 0.9658], ["S", "4c", 0.0491, 0.25, 0.6269], ["S", "4c", 0.2106, 0.25, 0.3075], ["S", "4c", 0.3774, 0.25, 0.5582]], "relaxed_in": "r²SCAN+rVV10", "starting_structure": "one between the relaxed Bi2S3 and Sb2S3, both begun in the structure of Bi2S3, which is a measured one from the Crystallography Open Database"}, "ground_state": {"method": "r²SCAN+rVV10", "program": "dft", "energy_above_hull_meV_per_atom": 1}, "notes_on_the_results": {"notes": ["The gap with spin–orbit coupling is HSE06's, less the 0.38 eV that the coupling takes from r²SCAN+rVV10's gap in this cell.", "The bowing is of the gap from near k = (0.33, 0, 0) to Γ, which is 1.98 eV in Bi2S3 and 2.09 in Sb2S3.", "The structure is the supercell's average, in Bi2S3's symmetry, and the atoms lie up to 0.18 Å from its sites. A learned potential took the relaxation's first steps, and DFT finished it.", "The formation energy is relative to rhombohedral Sb, rhombohedral Bi and orthorhombic S₈."]}, "run_times": {"this_property": ["r²SCAN+rVV10 single point, 2 runs (20 atoms): 8 s (12 k-points) and 31 s (20 k-points, spin-polarised) on 4 vCPUs.", "r²SCAN+rVV10 relaxation (20 atoms, 20 k-points, 7 steps): 17 s on 4 vCPUs (AMD EPYC 9R45).", "r²SCAN+rVV10 relaxation (20 atoms, 90 k-points, 2 steps): 17 s on 16 vCPUs (AMD EPYC).", "r²SCAN+rVV10 single point with band energies, 3 runs (20 atoms, 20 k-points): from 5 s (bands at 22 k-points) to 8 s (bands at 59 k-points) on 16 vCPUs (AMD EPYC), summing to 20 s.", "r²SCAN+rVV10 single point with band energies, 2 runs (20 atoms, 20 k-points, bands at 10 k-points): 9 to 11 s each on 4 vCPUs (AMD EPYC).", "r²SCAN+rVV10+SOC single point with band energies, 2 runs (20 atoms, 12 k-points): 13 s (bands at 16 k-points) and 18 s (with a search for the band edges over many further k-points) on 16 vCPUs (AMD EPYC).", "The learned potential PET-MAD, first guess at the structure, which DFT may not use (20 atoms): 12 s on 4 vCPUs (Intel Xeon).", "r²SCAN+rVV10 single point, 4 runs (20 atoms): from 31 s to 54 s (both of those: 48 k-points) on 4 vCPUs (Intel Xeon), summing to 2.5 min.", "r²SCAN+rVV10 relaxation, 4 runs: from 7 s (20 atoms, 12 k-points, 6 steps) to 4.2 min (120 atoms, 2×2×2 k-mesh, 7 steps) on 16 vCPUs (Intel Xeon), summing to 5.0 min.", "r²SCAN+rVV10 relaxation (20 atoms, 12 k-points, 7 steps): 43 s on 4 vCPUs (Intel Xeon).", "r²SCAN+rVV10 single point with band energies, 4 runs: from 6 s (20 atoms, 20 k-points, bands at 18 k-points) to 3.4 min (120 atoms, 1 k-point, bands at 5 k-points) on 16 vCPUs (Intel Xeon), summing to 3.8 min.", "r²SCAN+rVV10 single point with band energies, 4 runs (20 atoms): from 12 s to 23 s (both of those: 20 k-points, bands at 8 k-points) on 4 vCPUs (Intel Xeon), summing to 63 s.", "The learned potential PET-MAD, relaxations of the shaken end members, with the choice of their supercell (120 atoms): 51 s on 4 vCPUs (Intel Xeon).", "HSE06 single point with band energies, 2 runs (20 atoms, bands at 5 k-points): 20 s (32 k-points) and 21 s (24 k-points) on 32 vCPUs (Intel Xeon).", "HSE06 single point with band energies, 2 runs (20 atoms, 6 k-points, bands at 5 k-points): 47 to 60 s each on 16 vCPUs (Intel Xeon).", "icet and the learned potential PET-MAD, search for a special quasirandom structure, and its relaxation to start DFT from (120 atoms): 68 s on 4 vCPUs (Intel Xeon).", "r²SCAN+rVV10+SOC single point with band energies, 3 runs: from 10 s (20 atoms, 6 k-points, bands at 5 k-points) to 3.9 min (120 atoms, 1 k-point, bands at 2 k-points) on 16 vCPUs (Intel Xeon), summing to 4.2 min.", "HSE06 single point with unfolded bands (120 atoms, 1 k-point, bands at 5 k-points): 60 min on 32 vCPUs (Intel Xeon).", "Together these used 37 vCPU-hours.", "Of these, the runs added for a random alloy's supercell (methods run: r²SCAN+rVV10, a learned potential, HSE06, r²SCAN+rVV10+SOC) used 37 vCPU-hours.", "A calculation may also rest on runs that weren't added for it.", "Its runs, timed or not, include those on its pure end members."]}}